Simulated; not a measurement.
{"formula": "Sr2Bi2O2Se3", "space_group": "C2/m", "property": "point defect", "of": {"defect": "Se on O's site"}, "method": {"name": "r²SCAN supercell at one k-point, searched from several starting structures in PBEsol, relaxed in VASP, given its energies by single points in our DFT code, corrected for its size, and set against HSE06's band edges", "program": "VASP 6.6.1 for the supercells' structures, with our DFT code for their energies, our DFT code for the band edges and the permittivity, and pydefect 0.10.1 for the correction", "known_error": "This sort of defect wasn't checked systematically, but donors' levels deeper than 0.1 eV were 0.4 eV from measured ones on average, and anion vacancies' 0.6 eV, and localised holes were up to 0.8 eV too deep; formation energies were 0.5 eV off for Schottky and Frenkel pairs, nearly all in halides, and a like calculation of neutral oxygen vacancies was 0.8 eV off. All those tests but the oxygen vacancies' had VASP's energies for the supercells, and not our DFT code's. The cells weren't relaxed again in our DFT code, which would usually change the energies only slightly."}, "notes": ["Charges from +2 to −2 were calculated, in a supercell of 54 atoms whose images lie 10.2 Å apart. There, at one mean-value k-point, away from Γ, VASP relaxed 17 defect structures with PBEsol, and then, with r²SCAN, the best at each charge that the defect held. A relaxation stops, often at its first step in the second functional, once it is predicted to gain under 4 meV more in the first or 8 meV in the second, and that gain is counted. One that runs out of steps may have up to 50 meV left. The size correction (after Kumagai and Oba) uses a static permittivity of 12 to 83 by axis.", "O₂ is taken as no richer than at 1000 K and 1 bar, and all else is at 0 K.", "The remaining notes are on the crystal's structure and ground state.", "Without spin–orbit coupling, the gap in r²SCAN of a compound of Pb, Bi or Po can be far wider than the real one, as it is in PbTe and Bi₂Te₃.", "With spin–orbit coupling a gap in r²SCAN is usually too narrow, so it needn't be nearer the real one than the gap without."], "structure": {"cell": {"a": 13.566, "b": 4.101, "c": 9.581, "beta": 123.17}, "sites": [["Sr", "4i", 0.1069, 0, 0.3977], ["Bi", "4i", 0.3086, 0, 0.8624], ["O", "4i", 0.3126, 0, 0.6479], ["Se", "2a", 0, 0, 0], ["Se", "4i", 0.3714, 0, 0.2858]], "relaxed_in": "r²SCAN", "starting_structure": "a measured one from the Crystallography Open Database"}, "values": {"host_band_gap_eV": 1.69, "stable_charges": [1, 0, -2], "further_charges_may_be_stable": true, "transition_levels": [{"charges": "+1/0", "above_valence_band_eV": 0.04, "below_conduction_band_eV": 1.65, "kind": "hole localised at the defect"}, {"charges": "0/-2", "above_valence_band_eV": 1.51, "below_conduction_band_eV": 0.18}], "formation_energy_with_fermi_level_at_valence_band_top_eV": {"+2": 2.19, "+1": 1.65, "0": 1.68, "-2": 4.7}, "formation_energy_with_fermi_level_in_mid_gap_eV": 1.68, "growth_for_these_energies": {"favours_the_defect": "most", "chemical_potentials_from_elements_at_0_K_eV": {"Se": -0.06, "O": -1.83}, "in_equilibrium_with": ["solid SrSe from the Materials Project", "solid Sr₄Bi₆Se₁₃ from the Materials Project"]}, "opposite_growth": {"chemical_potentials_from_elements_at_0_K_eV": {"Se": -0.48, "O": -1.8}, "in_equilibrium_with": ["solid Sr₂Bi₂O₅ from the Materials Project"], "adds_to_formation_energy_eV": 0.46}, "unpaired_electrons": {"+1": 1, "0": 0, "-2": 0}}, "ground_state": {"method": "r²SCAN", "program": "our DFT code", "energy_above_hull_meV_per_atom": 0, "magnetic_order": "none"}, "notes_on_the_results": {"notes": ["Aligned by the mean electrostatic potential, HSE06's valence-band top lies 0.18 eV below r²SCAN's, and its conduction-band bottom 0.03 eV above r²SCAN's, whose gap is 1.48 eV with the supercell's settings. These values leave out spin–orbit coupling, which narrows the ground state's gap by 0.45 eV. Unless it is said below, a deep level stays put while those edges move, so its depth changes by that edge's shift.", "The formation energies and levels are from single points in our DFT code with r²SCAN, at the same k-point, on the structures that VASP relaxed: the perfect cell's and the defect's at charges of +2, +1, 0 and −2, and also as the trapped hole distorts it. The elements' energies are our DFT code's too, as the chemical potentials are. The structures, the spins and the orbitals that decide which states count are VASP's. So are r²SCAN's own gap and band edges above.", "At the level (+1/0) the hole is localised on a pair of Se that were 3.57 Å apart. Its energy is taken from the orbital that it empties, in the distorted cell with that orbital filled, since r²SCAN would spread it out, and moves with the valence-band top from r²SCAN to HSE06. The level (0/−2) is where those two charges cross, but the charge −1 may be stable between them, since its hole might trap itself in so polar a crystal, and no distortion that would trap it was calculated. The charge of 0 may not be stable at all, since the state at a charge of −1 may lie lower.", "At a charge of 0, it has 1 Bi at 2.55 Å and 3 Sr at 2.82 to 2.86 Å, where O had 1 Bi at 2.08 Å and 3 Sr at 2.48 Å. At a charge of −2, it has 1 Bi at 2.67 Å and 3 Sr at 2.89 to 2.93 Å, where O had 1 Bi at 2.08 Å and 3 Sr at 2.48 Å, and lies 0.4 Å off the site, and one Bi atom has moved 0.9 Å away from the defect's site. At a charge of +1 the defect has the localised hole. It is shared by two Se, which close from 3.57 to 3.12 Å and hold 40% and 29% of its orbital.", "At a charge of +2 it or the atoms near it can rearrange, but the best such structure that was found misses being stable by 0.55 eV where it comes nearest: it has 1 O at 1.87 Å, where O had 1 Bi at 2.08 Å and 3 Sr at 2.48 Å (of which 3 Sr are now 2.79 to 2.99 Å away and 1 Bi is now 2.83 Å away), and lies 0.5 Å off the site, and one O atom has moved 0.8 Å towards the defect's site.", "These further numbers aren't settled. The distortion that traps the hole costs 0.61 eV, so that its light would peak at 1.04 eV. With a calculated band mass of 0.46 free-electron masses, a hydrogen-like model would bind the hole at a charge of −1 by roughly 0.024 eV.", "The level (+1/0) lies so near the valence-band top that the charge +1 may not be stable. An electron that might trap itself beside it wasn't sought. Only the nearest neighbours are listed, so longer bonds may be left out.", "The remaining notes are on the crystal's structure and ground state.", "The crystal's relaxation began in space group P2_1/c with 18 atoms in the primitive cell, and ended within 0.03 Å of the higher symmetry of space group C2/m."]}, "run_times": {"this_property": ["Our DFT code, r²SCAN single point, 7 runs: from 8 s (9 atoms, 48 k-points) to 3.9 min (54 atoms, 1 k-point, spin-polarised, charged cell) on 4 vCPUs, summing to 13 min.", "Our DFT code, HSE06 single point with band energies (9 atoms, 81 k-points, bands at 5 k-points): 2.6 min on 16 vCPUs (AMD EPYC).", "Our DFT code, r²SCAN single point with band energies, 2 runs (9 atoms, 108 k-points): 24 s (bands at 4 k-points) and 29 s (bands at 16 k-points) on 4 vCPUs.", "Our DFT code, r²SCAN DFPT Γ-point phonons, permittivity and Born charges with their ground state (9 atoms, 81 k-points, 375-point k-mesh for the density and further k-points of its own for the field's response): 1.9 min on 16 vCPUs (AMD EPYC).", "pydefect, finite-size charge corrections, 22 runs: 2 to 12 s each on 4 vCPUs (AMD EPYC), summing to 81 s.", "Its runs, timed or not, include those on the perfect crystal, and any on an element, but not those behind its hull of competing phases."]}}